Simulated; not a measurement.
{"formula": "KBa2MnCl8", "space_group": "P-1", "property": "refractive index and optical absorption", "method": {"name": "r²SCAN+U+rVV10 by independent particles, moved to HSE06's gap, without excitons, local fields, phonons or spin–orbit coupling", "program": "dft", "known_error": "We have no test on magnets, and in our tests on 54 other crystals with direct gaps over 1.2 eV, it missed the refractive index measured below the gap by 3% on average."}, "notes": ["In a magnet one shift for all transitions is crude, and those within an ion's own shell, which colour many such crystals, are missing.", "The onsets share the error of HSE06's gap. In our tests on 44 magnetic insulators of 3d metals, HSE06 missed the measured gap, mostly an edge of absorption, by 0.7 eV on average, and was usually too wide.", "Coordinates of k are in the reciprocal axes of the conventional cell.", "The remaining notes are on the crystal's structure and ground state.", "In our tests on five chlorides and bromides, the gap in r²SCAN with a U was up to 1.5 eV too narrow.", "r²SCAN+U+rVV10 can choose the wrong magnetic order, or give one to a crystal that really has none."], "caution": "Some of these results are doubtful; see the notes after them.", "values": {"refractive_index_at_long_wavelengths": 1.86, "electronic_permittivity": 3.46, "refractive_index_at_589_nm": 2.31, "refractive_index_at_589_nm_by_polarisation": {"at 32° from c": 1.94, "at 41° from a": 2.33, "at 40° from b": 2.6}, "birefringence_at_long_wavelengths": 0.193, "birefringence_at_589_nm": 0.659, "abbe_number": null, "onset_of_direct_absorption_at_1_per_μm_eV": 2.1, "onset_above_band_gap_eV": 0.06, "onset_of_direct_absorption_at_10_per_μm_eV": 2.19, "direct_absorption_at_589_nm_per_μm": 1.5, "efficiency_of_an_ideal_solar_cell_0.5_μm_thick_by_direct_absorption_percent": 19.4}, "structure": {"cell": {"a": 5.847, "b": 6.837, "c": 8.695, "alpha": 89.17, "beta": 74.16, "gamma": 85.49}, "sites": [["K", "1a", 0, 0, 0], ["Ba", "2i", 0.326, 0.4822, 0.2866], ["Mn", "1b", 0, 0, 0.5], ["Cl", "2i", 0.1657, 0.2313, 0.6155], ["Cl", "2i", 0.2068, 0.7116, 0.6295], ["Cl", "2i", 0.276, 0.3618, 0.9702], ["Cl", "2i", 0.317, -0.0105, 0.272]], "relaxed_in": "r²SCAN+U+rVV10 (U = 1.7 eV on Mn)", "starting_structure": "a calculated one from the Alexandria database"}, "ground_state": {"method": "r²SCAN+U+rVV10", "program": "dft", "energy_above_hull_meV_per_atom": 66, "magnetic_order": "ferromagnetic", "kind_of_order_is_decided_in_this_method": false}, "notes_on_the_results": {"notes": ["Every transition is moved up by 1.03 eV, which makes the least direct gap 2.10 eV, as in HSE06. The band gap in HSE06 is 2.04 eV, and without phonons nothing is absorbed between the two.", "The transition across r²SCAN+U+rVV10's least direct gap, at a point near k = (0.21, 0.04, 0.03), is forbidden or nearly so: its Kane energy 2|p|²/m is under 0.01 eV. The first transition at that point whose mean Kane energy is 1 eV or more lies 2.99 eV higher. But absorption is strong just above that gap, so the transition across the least direct gap doesn't describe the edge.", "The polarisations' onsets lie close together: their spread, from where one reaches 1 per μm to where all do, is 0.04 eV.", "Up to 9 eV, the mean ε₂, smoothed by 0.1 eV, has peaks of 1.6 at 2.3 eV, 1.5 at 3.0 eV and 1.7 at 5.2 eV.", "Light of 589 nm lies above the direct gap, so the index there is the real part of a complex one, which we haven't tested and which can change fast with the wavelength. The mean index rises by 0.0437 from 656 to 486 nm, for an Abbe number of 30.3, which doesn't count, since the crystal absorbs at or near those wavelengths.", "Sunlight (AM1.5G) offers 13.8 mA/cm² above the band gap of 2.04 eV, of which a film 500 nm thick on a mirror, with no reflection at its front, absorbs 12.2 by direct transitions. With only the radiative loss of a perfect absorber with that gap, a film's efficiency would be 19.4%.", "The remaining notes are on the crystal's structure and ground state.", "The magnetic order is undecided, since the lowest states are too close to rank with confidence.", "The gap depends on the order: in r²SCAN+U+rVV10 and on the same k-points, another state, with opposed spins and no net moment, has a gap that is 0.06 eV wider."]}, "run_times": {"this_property": ["HSE06 single point with band energies (12 atoms, 32 k-points, bands at 7 k-points, spin-polarised): 52 s on 16 vCPUs (Intel Xeon).", "r²SCAN+U+rVV10 single point with independent-particle optics (12 atoms, 144 k-points, 127 bands, k·p interpolation between the k-points, spin-polarised): 1.8 min on 16 vCPUs (Intel Xeon).", "r²SCAN+U+rVV10 single point with independent-particle optics (12 atoms, 144 k-points, 1 k-point for the optics, 34 empty bands, spin-polarised): 40 s on 16 vCPUs (AMD EPYC).", "Together these used 53 vCPU-minutes."]}}